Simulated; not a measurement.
{"title": "A matched pair for the selective deposition of HfO₂: HfCl₄, with SiMe₃(NMe₂) as the inhibitor, on oxidised TiN and on SiO₂", "precursor": "HfCl₄ [hafnium tetrachloride]", "inhibitor": "SiMe₃(NMe₂) [(dimethylamino)trimethylsilane]", "co-reactant": "H₂O [water]", "series": ["Selective deposition: HfCl₄ [hafnium tetrachloride], after SiMe₃(NMe₂) [(dimethylamino)trimethylsilane], on two surfaces. The first is each member in turn, and the second is amorphous SiO₂ with 4.1 OH per nm²", "Selective deposition: HfCl₄ [hafnium tetrachloride], after each inhibitor, on two surfaces. The first is TiN(111), with a full layer of O in the places of the next N, and H on one O in three, and the second is amorphous SiO₂ with 4.1 OH per nm²"], "method": "Plane-wave PAW DFT, on periodic slabs. Learned potentials quenched any glass and proposed the poses and paths, and r²SCAN+rVV10 refined the lowest, so it gives the structures, bond lengths and charges. The other functionals' energies are single points on those structures, with hybrids only where the slab has a gap. A lower pose or path may exist, and only a few sorts of first reaction were searched. On a layer those were up to three sorts at what is left of the surface, and one attack on the inhibitor.", "known_errors": "Such calculations failed our test of whether they predict a measured selectivity. A kinetic rule, which we fixed beforehand, turned their energies into a call of growth on one surface, on the other, or with no selectivity. It was right for 22 of 50 published cases (44%), where always saying “no selectivity” is right for 25. Of the 25 selective cases it got 6 and had 3 backwards, and it called 9 of the other 25 selective. Where all the functionals agreed it was right for 19 of 38. On 24 further cases it got 11, as does that same guess. This tests the slabs, the energies and that rule together, and says nothing of any one energy's accuracy. The simpler comparisons of rates that are given here weren't tested themselves, and neither they nor the methods' agreement should be read as a forecast of whether or where a film grows. Each surface is one small, ideal patch, which is taken to stay as it is. A rate is that of the most reactive site that was found, however scarce, so a face with few such sites can seem as reactive as one with many. Steps, grain boundaries, dirt, later reactions, the precursor's decomposition in the gas and the growth of nuclei are left out, so a ratio of first steps' rates isn't a film's selectivity. This method's transition states missed our check against measurements: r²SCAN+rVV10 put 18 of 19, mostly of small molecules on silicon and metals, lower against the gas than experiments do, and was off by 0.38 eV on average (76% of their mean size, or 3.7 decades in a rate at 250 °C), and rev-vdW-DF2 by 0.30 eV (59%). A second check judged r²SCAN+rVV10's mean errors by pass marks that we fixed beforehand. Its measurements are mostly of small molecules, and its desorptions mostly of weakly bound ones, near 200 K. The 55 free-energy barriers to desorption from metals were 22% off, mostly too high, which passes, but is no better than guessing one value for all (rev-vdW-DF2 was 30% off, mostly too low, and misses). Without Au and Ag r²SCAN+rVV10's error is 32%, which would miss. The 31 on bare oxides and graphite were 18% off, which passes (rev-vdW-DF2 was 29% off, and misses). The 20 prefactors of desorption were 1.5 decades off, mostly too high, which only just passes, but is no better than guessing one value for all. The 16 free-energy barriers to a first reaction on metals were 26% off, mostly too low, which misses (rev-vdW-DF2 was 26% off, mostly too low, and misses). The 14 free-energy barriers to a layer's decomposition on metals were 51% off, mostly too high, which misses, and is no better than guessing one value for all (rev-vdW-DF2 was 50% off, and misses). The worst was four times too high, in a perfect layer that left its fragments no free site, and 3 more layers gave no value. The 10 chances that a precursor reacts at a collision were 4.2 decades off, too high in 8, which misses, and is no better than guessing one value for all (rev-vdW-DF2 was 4.0 decades off, too high in 8, and misses). About half of those references are our estimates from the dose that saturates a face, whereas the calculation is for its best site. The 12 chances that H₂ or CH₄ reacts at a collision with a metal were 1.6 decades off, too high in 12, which passes (rev-vdW-DF2 was 1.0 decades off, too high in 10, and passes). The 43 full layers' densities were 27% off, which misses. On metals the outcome was right for 42 of 43 molecules that react on heating, and 18 of 27 that leave whole, which misses. Another 5 of its slowest cases hadn't ended. No rate was checked for a precursor of Mo, Ru or Hf, on a native oxide, or for any precursor on a layer. Our oxidised TiN ends in a closed, ordered layer, in which each O is bonded to three Ti, with no terminal OH or open Ti. In r²SCAN+rVV10 at 250 °C, eight inhibitors reacted 3 to 26 decades more slowly on it than on our amorphous TiO₂, so a real, disordered oxide on TiN may be far more reactive. The SiO₂ slab isn't in its lowest form. The values here count from the slab as it was prepared, unless they say otherwise.", "definitions": "Energies are electronic ones, in eV, with no zero-point term. A binding energy, a top and a reaction energy count from the surface and the molecule apart, and are negative where they lie lower. A reaction's top is its highest saddle, or what stands in for one, and its products may lie higher still. Its barrier is that top above the whole molecule's bound state, as it's given. No barrier was searched between that state and the gas or a path's start, so the desorption barrier is taken as the binding's size. A reaction's values are those of the site where its path was followed, and its product may lie lower at another. A table of the fastest reaction's rates takes each method's own fastest at each temperature. But on a layer each reaction's way in from the gas was followed too, and gives the top where it's the harder step. A layer's loss counts from the intact layer, with any co-reactant apart. It's that of one of the better-held molecules, so a weaker one may go sooner, and the last ones later. A method that has no value for it is given r²SCAN+rVV10's in the fates. Those and the uptakes are a freshly dosed layer's, before any co-reactant. A star marks what is bound to the surface, and ·H a molecule or ligand that has taken up a hydrogen.", "rates": {"about": "Rates are by transition-state theory, from each named method's energies on r²SCAN+rVV10's structures, with a value for each temperature. The spread is the range of the methods' logarithms. rev-vdW-DF2 and optB88-vdW are close kin, so their agreement shows little. Gases are ideal, with their translation, rigid rotation, symmetry number and spin. Calculated vibrations are r²SCAN+rVV10's harmonic ones, of the whole molecule and of the surface's light atoms that it engages. A small imaginary one counts as real, and any under 50 cm⁻¹ is raised to that. Vibrations from the clean face are r²SCAN+rVV10's harmonic ones for the same sort of state without the inhibitor, so they leave out any entropy that crowding takes. Estimated vibrations come from a rule of ours, which turns a gas's rigid motions into soft vibrations and is fitted to calculated ones, so their prefactors are only typical ones. On 919 calculated states, most of them outside that fit, it misses the free energy's thermal part by 12% on average (about 13-fold in a rate at 280 °C), and by far more with bulky ligands, so it's shifted to match a like calculated state where there is one. Every site is taken to cover 0.2 nm², to match the calculated one, to ignore its neighbours and to trap each molecule that strikes it while it's empty. Desorption follows from that by detailed balance. “At once” marks a constant over kT/h, about 10¹³ s⁻¹, where this theory fails and no spread is given. A reaction's rate is how fast an unreacted site is converted for good, if that were its only reaction. A product can fall back until its by-product leaves, or until a further step uses it up, which is assumed to take a second. Only the time that a site spends unreacted is counted, so a rate can exceed that step's. A layer's group that leaves as a molecule counts as lost only once it's in the gas. The rate includes the wait for a molecule, so it can't exceed the collisions, and methods that all reach that limit may still differ on the barrier. Tunnelling, other conformers and a weakly bound molecule's free gliding are left out, so the spread isn't the whole error. These are single steps on an ideal face, and not rates of growth.", "celsius": [150, 250, 350], "pressures_Pa": {"precursor": 10, "inhibitor": 100, "co-reactant": 100}}, "surfaces": {"oxidised TiN": {"is": "TiN(111), with a full layer of O in the places of the next N, and H on one O in three", "note": "The full, ordered layer is an idealised ending.", "work_function_eV": {"r²SCAN+rVV10": 3.53}}, "SiO₂": {"is": "amorphous SiO₂ with 4.1 OH per nm²", "note": "This is one patch of 1.5 nm² of one glass, whose sites differ from each other and from other patches'. It has strained small rings, and hollows about 5 Å deep.", "slab's_band_edges_from_the_vacuum_eV": {"r²SCAN+rVV10": {"highest_filled": -8.15, "lowest_empty": -1.93}, "HSE06-D3(BJ)": {"highest_filled": -9.09, "lowest_empty": -1.75}}}}, "precursor_on_the_clean_surfaces": {"oxidised TiN": {"cell": "0.93 nm², 112 atoms before the gas, 3×3 k-points and 540 eV", "doubts": ["Some of these results are doubtful; see the notes after them."], "whole_molecule": {"held_by": "1 bond between its Hf and the face's O and 3 hydrogen bonds between its Cl and the face's H", "shortest_distances_Å": {"its Hf to the face's O": 2.01, "its Cl to the face's H": 1.93}, "its_most_stretched_bond": "Hf–Cl, by 6%", "bader_charge_of_the_bound_molecule_e": -0.05, "binding_energy_eV": {"r²SCAN+rVV10": -1.36, "rev-vdW-DF2": -1.13, "optB88-vdW": -1.34, "spread": "0.23 eV (17%)"}, "vibrations": "calculated", "desorption": {"log10_prefactor_per_second_at_250_C": 18.1, "log10_rate_constant_per_second": {"r²SCAN+rVV10": [2.4, 5.4, 7.4], "rev-vdW-DF2": [5.1, 7.6, 9.2], "optB88-vdW": [2.7, 5.6, 7.6], "spread": [2.7, 2.2, 1.8]}}}, "fastest_reaction_by_r²SCAN+rVV10_at_250_C": {"equation": "O–H* + HfCl₄ → O–HfCl₃* + HCl", "doubts": ["Some of these results are doubtful; see the notes after them."], "sort": "exchange of its Cl with the face's O–H", "lengths_at_its_top_Å": {"O–H, parting": 1.54, "H–Cl, forming": 1.36, "Hf–O, forming": 2.19}, "barrier_eV": {"r²SCAN+rVV10": 0.76, "rev-vdW-DF2": 0.72, "optB88-vdW": 0.73, "spread": "0.04 eV (5%)"}, "top_eV": {"r²SCAN+rVV10": -0.6, "rev-vdW-DF2": -0.42, "optB88-vdW": -0.61, "spread": "0.19 eV (32%)"}, "reaction_energy_with_the_by_product_in_the_gas_eV": {"r²SCAN+rVV10": -1.3, "rev-vdW-DF2": -1.12}, "desorption_barrier_of_the_by_product_eV": {"r²SCAN+rVV10": 0.26, "rev-vdW-DF2": 0.24, "optB88-vdW": 0.3, "spread": "0.06 eV (23%)"}, "vibrations": "calculated", "log10_prefactor_per_second_at_250_C": 13.4, "notes_on_the_results": {"doubts": ["An approximate top stands in for its transition state, so its rate is rough.", "Its saddle is DFT's version of a proposed path's top, and wasn't joined to the reactants and the product, so a higher one may lie on the way."]}}, "log10_rate_of_the_fastest_reaction_per_site_per_second": {"r²SCAN+rVV10": [4.1, 4.1, 3.9], "rev-vdW-DF2": [4.0, 3.5, 2.9], "optB88-vdW": [4.1, 4.1, 3.9], "spread": [0.1, 0.6, 1.0]}, "notes_on_the_results": {"doubts": ["One of the face's protons moved to, or well towards, another atom under the bound molecule. The binding includes that, and no barrier to it was searched for."]}}, "SiO₂": {"cell": "1.45 nm², 101 atoms before the gas, 1×1 k-points and 540 eV", "whole_molecule": {"held_by": "2 bonds between its Hf and the face's O and 2 hydrogen bonds between its Cl and the face's H", "shortest_distances_Å": {"its Hf to the face's O": 2.32, "its Cl to the face's H": 2.36}, "its_most_stretched_bond": "Hf–Cl, by 6%", "bader_charge_of_the_bound_molecule_e": -0.04, "binding_energy_eV": {"r²SCAN+rVV10": -1.32, "rev-vdW-DF2": -1.03, "optB88-vdW": -1.28, "HSE06-D3(BJ)": -1.36, "ωB97M-V": -1.44, "spread": "0.41 eV (31%)"}, "vibrations": "calculated", "desorption": {"log10_prefactor_per_second_at_250_C": 17.4, "log10_rate_constant_per_second": {"r²SCAN+rVV10": [3.0, 5.7, 7.6], "rev-vdW-DF2": [6.4, 8.5, 9.9], "optB88-vdW": [3.5, 6.2, 8.0], "HSE06-D3(BJ)": [2.5, 5.4, 7.3], "ωB97M-V": [1.6, 4.6, 6.7], "spread": [4.8, 3.9, 3.2]}}}, "fastest_reaction_by_r²SCAN+rVV10_at_250_C": {"equation": "O–H* + HfCl₄ → O–HfCl₃* + HCl", "sort": "exchange of its Cl with the face's O–H", "lengths_at_its_top_Å": {"O–H, parting": 1.39, "H–Cl, forming": 1.43, "Hf–O, forming": 2.1}, "barrier_eV": {"r²SCAN+rVV10": 0.59, "rev-vdW-DF2": 0.57, "optB88-vdW": 0.59, "HSE06-D3(BJ)": 0.63, "ωB97M-V": 0.72, "spread": "0.15 eV (25%)"}, "top_eV": {"r²SCAN+rVV10": -0.73, "rev-vdW-DF2": -0.47, "optB88-vdW": -0.69, "HSE06-D3(BJ)": -0.73, "ωB97M-V": -0.72, "spread": "0.26 eV (36%)"}, "reaction_energy_with_the_by_product_in_the_gas_eV": {"r²SCAN+rVV10": -0.56, "rev-vdW-DF2": -0.43, "optB88-vdW": -0.59, "HSE06-D3(BJ)": -0.66, "ωB97M-V": -0.67, "spread": "0.24 eV (43%)"}, "desorption_barrier_of_the_by_product_eV": {"r²SCAN+rVV10": 0.5, "rev-vdW-DF2": 0.4, "optB88-vdW": 0.49, "HSE06-D3(BJ)": 0.43, "ωB97M-V": 0.49, "spread": "0.10 eV (20%)"}, "vibrations": "calculated", "log10_prefactor_per_second_at_250_C": 12.5}, "log10_rate_of_the_fastest_reaction_per_site_per_second": {"r²SCAN+rVV10": [4.2, 4.1, 4.0], "rev-vdW-DF2": [4.1, 3.7, 3.1], "optB88-vdW": [4.2, 4.1, 4.0], "HSE06-D3(BJ)": [4.2, 4.1, 4.0], "ωB97M-V": [4.1, 4.1, 4.0], "spread": [0.1, 0.4, 0.9]}}}, "inhibitor_on_the_clean_surfaces": {"oxidised TiN": {"cell": "0.93 nm², 112 atoms before the gas, 3×3 k-points and 540 eV", "whole_molecule": {"held_by": "1 hydrogen bond between its N and the face's H", "shortest_distances_Å": {"its N to the face's H": 1.49}, "its_most_stretched_bond": "Si–N, by 3%", "bader_charge_of_the_bound_molecule_e": 0.13, "binding_energy_eV": {"r²SCAN+rVV10": -1.21, "rev-vdW-DF2": -1.12, "optB88-vdW": -1.33, "spread": "0.21 eV (17%)"}, "vibrations": "calculated", "desorption": {"log10_prefactor_per_second_at_250_C": 18.3, "log10_rate_constant_per_second": {"r²SCAN+rVV10": [4.7, 7.3, 9.1], "rev-vdW-DF2": [5.7, 8.2, 9.8], "optB88-vdW": [3.3, 6.2, 8.1], "spread": [2.4, 2.0, 1.7]}}}, "fastest_reaction_by_r²SCAN+rVV10_at_250_C": {"equation": "O–H* + SiMe₃(NMe₂) → O–SiMe₃* + HNMe₂", "doubts": ["Some of these results are doubtful; see the notes after them."], "sort": "exchange of its NMe₂ with the face's O–H", "lengths_at_its_top_Å": {"O–H, parting": 1.8, "H–N, forming": 1.02, "Si–O, forming": 1.97}, "barrier_eV": {"r²SCAN+rVV10": 1.43, "rev-vdW-DF2": 1.45, "optB88-vdW": 1.44, "spread": "0.02 eV (1%)"}, "top_eV": {"r²SCAN+rVV10": 0.22, "rev-vdW-DF2": 0.33, "optB88-vdW": 0.11, "spread": "0.22 eV (100%)"}, "reaction_energy_with_the_by_product_in_the_gas_eV": {"r²SCAN+rVV10": -0.77, "rev-vdW-DF2": -0.66, "optB88-vdW": -0.8, "spread": "0.14 eV (18%)"}, "desorption_barrier_of_the_by_product_eV": {"r²SCAN+rVV10": 0.53, "rev-vdW-DF2": 0.46, "optB88-vdW": 0.61, "spread": "0.15 eV (28%)"}, "vibrations": "calculated", "log10_prefactor_per_second_at_250_C": 9.9, "notes_on_the_results": {"doubts": ["One of its bonds parts where no saddle was located, so its saddle is that of another stage."]}}, "log10_rate_of_the_fastest_reaction_per_site_per_second": {"r²SCAN+rVV10": [-8.7, -7.1, -6.5], "rev-vdW-DF2": [-9.4, -8.1, -7.3], "optB88-vdW": [-8.7, -6.1, -5.6], "spread": [0.7, 2.0, 1.7]}}, "SiO₂": {"cell": "1.45 nm², 101 atoms before the gas, 1×1 k-points and 540 eV", "whole_molecule": {"held_by": "1 hydrogen bond between its N and the face's H", "shortest_distances_Å": {"its N to the face's H": 1.61}, "its_most_stretched_bond": "Si–N, by 3%", "bader_charge_of_the_bound_molecule_e": 0.12, "binding_energy_eV": {"r²SCAN+rVV10": -1.08, "rev-vdW-DF2": -1.06, "optB88-vdW": -1.3, "HSE06-D3(BJ)": -1.18, "ωB97M-V": -1.06, "spread": "0.24 eV (22%)"}, "vibrations": "calculated", "desorption": {"log10_prefactor_per_second_at_250_C": 18.4, "log10_rate_constant_per_second": {"r²SCAN+rVV10": [6.5, 8.8, 10.3], "rev-vdW-DF2": [9.0, 10.5], "optB88-vdW": [4.0, 6.7, 8.6], "HSE06-D3(BJ)": [5.4, 9.6], "ωB97M-V": [6.9, 9.1, 10.6]}}}, "fastest_reaction_by_r²SCAN+rVV10_at_250_C": {"equation": "O–H* + SiMe₃(NMe₂) → O–SiMe₃* + HNMe₂", "doubts": ["Some of these results are doubtful; see the notes after them."], "sort": "exchange of its NMe₂ with the face's O–H", "lengths_at_its_top_Å": {"O–H, parting": 2.16, "H–N, forming": 1.02, "Si–O, forming": 1.93}, "barrier_eV": {"r²SCAN+rVV10": 0.45, "rev-vdW-DF2": 0.48, "optB88-vdW": 0.43, "HSE06-D3(BJ)": 0.54, "ωB97M-V": 0.38, "spread": "0.16 eV (36%)"}, "top_eV": {"r²SCAN+rVV10": -0.64, "rev-vdW-DF2": -0.59, "optB88-vdW": -0.87, "HSE06-D3(BJ)": -0.64, "ωB97M-V": -0.68, "spread": "0.28 eV (44%)"}, "reaction_energy_with_the_by_product_in_the_gas_eV": {"r²SCAN+rVV10": -0.99, "rev-vdW-DF2": -0.92, "optB88-vdW": -1.02, "HSE06-D3(BJ)": -1.01, "ωB97M-V": -1.0, "spread": "0.10 eV (10%)"}, "desorption_barrier_of_the_by_product_eV": {"r²SCAN+rVV10": 0.51, "rev-vdW-DF2": 0.47, "optB88-vdW": 0.66, "HSE06-D3(BJ)": 0.54, "ωB97M-V": 0.54, "spread": "0.19 eV (37%)"}, "vibrations": "calculated", "log10_prefactor_per_second_at_250_C": 12.1, "notes_on_the_results": {"doubts": ["An approximate top stands in for its transition state, so its rate is rough.", "Its top is a saddle that a separate search of ours found, and wasn't converged again here."]}}, "log10_rate_of_the_fastest_reaction_per_site_per_second": {"r²SCAN+rVV10": [4.4, 3.3, 2.6], "rev-vdW-DF2": [3.8, 2.8, 2.2], "optB88-vdW": [5.2, 5.1, 4.4], "HSE06-D3(BJ)": [4.1, 3.3, 2.6], "ωB97M-V": [4.8, 3.7, 2.9], "spread": [1.4, 2.3, 2.2]}}}, "inhibitor_layers": {"oxidised TiN": {"no_layer": "No layer was built, since by r²SCAN+rVV10 the whole molecule leaves within a second even at 100 °C, and no reaction that was found would leave a lasting product within an hour at 1 kPa and up to 400 °C."}, "SiO₂": {"form": "a layer of SiC₃H₉ from SiMe₃(NMe₂), held by Si–O bonds, in place of some of the face's H (SiMe₃(NMe₂) + H* → SiC₃H₉* + C₂H₇N)", "molecules_in_the_cell": 4, "molecules_per_nm2": 2.8, "height_Å": 3.1, "bonds_to_the_face": {"Si–O": {"for_each_molecule": 1.0, "mean_Å": 1.67}}, "share_of_the_face_hidden_from_above": 0.79, "widest_opening_from_above_Å": 3.2, "widest_opening_with_one_missing_Å": 5.1, "face's_protons_left_in_the_cell": {"O–H": 2}, "energy_of_adding_the_first_eV": {"r²SCAN+rVV10": -1.06, "rev-vdW-DF2": -0.97, "optB88-vdW": -1.11, "HSE06-D3(BJ)": -1.12, "ωB97M-V": -1.06, "spread": "0.15 eV (14%)"}, "loss_by_heat": {"equation": "C₃H₉OSi* + H* → C₃H₁₀OSi", "doubts": ["Some of these results are doubtful; see the notes after them."], "top_eV": {"r²SCAN+rVV10": 1.49, "rev-vdW-DF2": 1.39, "optB88-vdW": 1.46, "HSE06-D3(BJ)": 1.59, "ωB97M-V": 1.52, "spread": "0.20 eV (13%)"}, "reaction_energy_with_the_by_product_in_the_gas_eV": {"r²SCAN+rVV10": 2.16, "rev-vdW-DF2": 1.95, "optB88-vdW": 2.21, "HSE06-D3(BJ)": 2.31, "ωB97M-V": 2.17, "spread": "0.36 eV (17%)"}, "vibrations": "calculated and estimated", "log10_rate_per_molecule_per_second": {"r²SCAN+rVV10": [-5.6, -1.4, 1.1], "rev-vdW-DF2": [-3.7, -0.4, 1.9], "optB88-vdW": [-6.0, -1.5, 1.2], "HSE06-D3(BJ)": [-7.2, -2.5, 0.2], "ωB97M-V": [-5.7, -1.7, 0.8], "spread": [3.5, 2.1, 1.7]}, "notes_on_the_results": {"doubts": ["Its top has no imaginary vibration among the atoms that were moved, so it's very flat, or needs more of the face to move.", "A path with a saddle 0.28 eV lower was passed over, for its poorer product or its other stages.", "The step C₃H₉OSi* + H* → C₃H₁₀OSi uses up a cell's 2 remaining acidic H, so by itself it can take at most 2 of its 4 molecules, and only thins the layer.", "The layer is crowded, in that its weakest molecule gains 0.4 eV less than a lone one in r²SCAN+rVV10. Any one molecule's loss can relieve that, so a fast loss may only thin the layer."]}}, "loss_by_H₂O": {"equation": "C₃H₉Si* + H₂O → C₃H₁₀OSi + H*", "doubts": ["Some of these results are doubtful; see the notes after them."], "top_eV": {"rev-vdW-DF2": 1.15, "ωB97M-V": 1.22}, "reaction_energy_with_the_by_product_in_the_gas_eV": {"rev-vdW-DF2": 0.29, "optB88-vdW": 0.51, "HSE06-D3(BJ)": 0.46, "ωB97M-V": 0.45}, "vibrations": "calculated", "log10_rate_per_molecule_per_second": {"rev-vdW-DF2": [-12.5, -9.8], "HSE06-D3(BJ)": [-14.0, -11.0, -9.0], "ωB97M-V": [-13.4, -10.5, -8.6]}, "notes_on_the_results": {"doubts": ["The layer is crowded, in that its weakest molecule gains 0.4 eV less than a lone one in r²SCAN+rVV10. Any one molecule's loss can relieve that, so a fast loss may only thin the layer."]}}}}, "precursor_on_a_full_layer": {"SiO₂": {"note": "These take the layer as given, though r²SCAN+rVV10 doesn't show it to stay at 350 °C.", "cell": "1.45 nm², with 149 atoms in the slab and its layer, 1×1 k-points and a cutoff of 540 eV", "whole_molecule": {"held_by": "no bond or hydrogen bond, going by distances", "shortest_distances_Å": {"its Hf to an inhibitor's C": 2.93}, "height_of_its_Hf_above_the_undisturbed_layer's_highest_heavy_atom_Å": 0.3, "bader_charge_of_the_bound_molecule_e": -0.02, "binding_energy_eV": {"r²SCAN+rVV10": -0.53, "rev-vdW-DF2": -0.39, "optB88-vdW": -0.66, "HSE06-D3(BJ)": -0.67, "ωB97M-V": -0.62, "spread": "0.28 eV (53%)"}, "vibrations": "estimated", "desorption": {"log10_prefactor_per_second_at_250_C": 16.5, "log10_rate_constant_per_second": {"r²SCAN+rVV10": [11.5, 12.5, 13.1], "rev-vdW-DF2": ["at once", "at once", "at once"], "optB88-vdW": [10.0, 11.3, 12.1], "HSE06-D3(BJ)": [9.8, 11.1], "ωB97M-V": [10.4, 11.6, 12.4]}}}, "fastest_reaction_by_r²SCAN+rVV10_at_250_C": {"equation": "O–H* + HfCl₄ → O–HfCl₃* + HCl", "doubts": ["Some of these results are doubtful; see the notes after them."], "sort": "exchange of its Cl with the face's O–H", "lengths_at_its_top_Å": {"O–H, parting": 1.55, "H–Cl, forming": 1.36, "Hf–O, forming": 2.05}, "vibrations": "calculated and from the clean face and estimated", "log10_prefactor_per_second_at_250_C": 11.6, "notes_on_the_results": {"doubts": ["Its product is a lower form that another search met, perhaps at another place, and no path to that form was searched."]}}, "other_reactions": [{"equation": "O–[C₃H₉Si]* + HfCl₄ → O–HfCl₃* + [C₃H₉Si]Cl, where the inhibitor's group is in square brackets", "doubts": ["Some of these results are doubtful; see the notes after them."], "notes_on_the_results": {"doubts": ["Its saddle wasn't followed down to the reactants and the products.", "Its product is a lower form that another search met, perhaps at another place, and no path to that form was searched."]}}]}}, "precursor_on_a_layer_with_one_molecule_missing": {"SiO₂": {"note": "These take the layer as given, though r²SCAN+rVV10 doesn't show it to stay at 350 °C.", "cell": "1.45 nm², with 137 atoms in the slab and its layer, 1×1 k-points and a cutoff of 540 eV", "whole_molecule": {"held_by": "bonding of its Hf to the face's O", "shortest_distances_Å": {"its Hf to the face's O": 2.35}, "height_of_its_Hf_above_the_undisturbed_layer's_highest_heavy_atom_Å": -0.4, "bader_charge_of_the_bound_molecule_e": -0.06, "binding_energy_eV": {"r²SCAN+rVV10": -0.91, "rev-vdW-DF2": -0.67, "optB88-vdW": -0.95, "HSE06-D3(BJ)": -0.96, "ωB97M-V": -1.04, "spread": "0.37 eV (41%)"}, "vibrations": "estimated", "desorption": {"log10_prefactor_per_second_at_250_C": 17.4, "log10_rate_constant_per_second": {"r²SCAN+rVV10": [6.4, 8.5, 9.9], "rev-vdW-DF2": [9.2, 10.8, 11.9], "optB88-vdW": [5.9, 8.1, 9.6], "HSE06-D3(BJ)": [5.8, 8.0], "ωB97M-V": [4.8, 7.2, 8.8]}}}, "fastest_reaction_by_r²SCAN+rVV10_at_250_C": {"equation": "O–H* + HfCl₄ → O–HfCl₃* + HCl", "sort": "exchange of its Cl with the face's O–H", "lengths_at_its_top_Å": {"O–H, parting": 1.37, "H–Cl, forming": 1.45, "Hf–O, forming": 2.12}, "barrier_eV": {"r²SCAN+rVV10": 0.69, "rev-vdW-DF2": 0.6, "optB88-vdW": 0.62, "HSE06-D3(BJ)": 0.71, "ωB97M-V": 0.82, "spread": "0.22 eV (32%)"}, "top_eV": {"r²SCAN+rVV10": -0.22, "rev-vdW-DF2": -0.07, "optB88-vdW": -0.33, "HSE06-D3(BJ)": -0.25, "ωB97M-V": -0.23, "spread": "0.26 eV (118%)"}, "desorption_barrier_of_the_by_product_eV": {"r²SCAN+rVV10": 0.49, "rev-vdW-DF2": 0.39, "optB88-vdW": 0.46, "HSE06-D3(BJ)": 0.42, "ωB97M-V": 0.45, "spread": "0.10 eV (20%)"}, "vibrations": "calculated and from the clean face and estimated", "log10_prefactor_per_second_at_250_C": 13.1}, "log10_rate_of_the_fastest_reaction_per_site_per_second": {"r²SCAN+rVV10": [2.7, 2.1, 1.7], "rev-vdW-DF2": [1.0, 0.7, 0.6], "optB88-vdW": [3.8, 3.1, 2.6], "HSE06-D3(BJ)": [3.1, 2.5, 2.0], "ωB97M-V": [2.8, 2.2, 1.8], "spread": [2.8, 2.4, 2.0]}, "other_reactions": [{"equation": "O–[C₃H₉Si]* + HfCl₄ → O–HfCl₃* + [C₃H₉Si]Cl, where the inhibitor's group is in square brackets", "r²SCAN+rVV10": {"top_eV": 0.65}}]}}, "comparison": {"about": "These are calculated steps on ideal slabs, and no forecast of whether or where a film grows, even where the methods agree. A rule that we built on such steps called 22 of 50 published cases of selective deposition rightly (44%), where always saying “no selectivity” gets 25. What follows comes from the same states as the rates above. The precursor's uptake is how often an empty site gains it for at least a second. Where the bound molecule stays that long, every collision is assumed to count, less any that a calculated saddle before that state turns back. Otherwise it's the collisions times the chance of its likeliest reaction that leaves its central atom there. It has a range where a product can fall back or carry that atom off, or where the whole molecule, if it ignored its neighbours, would fill most sites but leaves within a second, as the further step that uses that state up takes a second or no time. Where r²SCAN+rVV10 has a by-product leave within that second, its calculated exit is the further step, and gives no range. By our own criterion the inhibitor stays where a lone molecule takes the layer's form within 100 s at 100 Pa, and then can't return to the gas within a second. A form that loses an H to a metal, or an acidic one to a bare metallic nitride's N or a metal's adsorbed O (whose hop to the metal is assumed), stays instead unless it's over 0.2 eV uphill in free energy, with that H adsorbed or gone as H₂ at 0.1 Pa, and always where we lack the H's energy. The layer is then taken to be complete, unless heat removes one of its molecules, or takes one over the top of a scission on a metal (other than a β hydrogen's), within a second, which may only thin it, and the precursor then has no rate. Nor has it where a form that wouldn't last crosses such a top, or loses one of two fragments other than H, sooner than it returns to the gas. Otherwise, where no form stays the surface is taken to be clean, though a few molecules may still break there, and where only another form does, whose layer wasn't calculated, the precursor has no rate. A layer is full by our own cut-off on what a further molecule gains, and a missing molecule's site is as it was before the inhibitor came. Further bonds, cross-links and reactions of a molecule's leftover ligands are left out, and only a few sorts of loss were searched. A form that has given off a by-product is assumed not to return, though on a hydroxylated oxide it might, by taking a neighbouring OH's proton.", "the_inhibitor's_fate": {"oxidised TiN": {"r²SCAN+rVV10": ["reacts too slowly to stay", "reacts too slowly to stay", "reacts too slowly to stay"], "rev-vdW-DF2": ["reacts too slowly to stay", "reacts too slowly to stay", "reacts too slowly to stay"], "optB88-vdW": ["reacts too slowly to stay", "reacts too slowly to stay", "reacts too slowly to stay"]}, "SiO₂": {"r²SCAN+rVV10": ["stays", "stays", "is thinned by heat"], "rev-vdW-DF2": ["stays", "stays", "is thinned by heat"], "optB88-vdW": ["stays", "stays", "is thinned by heat"], "HSE06-D3(BJ)": ["stays", "stays", "is thinned by heat"], "ωB97M-V": ["stays", "stays", "is thinned by heat"]}}, "log10_of_the_precursor's_uptake_on_oxidised TiN_over_that_on_SiO₂": {"without the inhibitor": {"r²SCAN+rVV10": [0.0, 0.0, -0.1], "rev-vdW-DF2": [-0.1, -0.2, -0.2], "optB88-vdW": [0.0, 0.0, -0.1], "spread": [0.1, 0.2, 0.1]}}, "at_250_C": {"the inhibitor": "By r²SCAN+rVV10, on oxidised TiN the inhibitor reacts too slowly to stay, and on SiO₂ it stays. On oxidised TiN that is the result of our closed, ordered layer of O, and a disordered oxide may well take the inhibitor up. On SiO₂ the inhibitor's own barrier is rough, as its top is no saddle. On SiO₂ heat removes a better-held molecule of the layer in very roughly 10^1 s (C₃H₉OSi* + H* → C₃H₁₀OSi, +2.2 eV), but that uses up the acidic H, and so only thins it. What that leaves can differ from the calculated gap. On SiO₂ one more molecule would still lower the free energy, by about 0.5 eV. On SiO₂ our full layer is denser than most measured trimethylsilyl layers on silica, so a real one may block far less.", "without the inhibitor": "By r²SCAN+rVV10, on oxidised TiN the precursor is taken up by reacting (O–H* + HfCl₄ → O–HfCl₃* + HCl), at very roughly 10^4 s⁻¹. On oxidised TiN the top is approximate, so the rate is rough. On oxidised TiN part of that reaction's way has no calculated top, so the rate may be too high. On SiO₂ the precursor is taken up by reacting (O–H* + HfCl₄ → O–HfCl₃* + HCl), at about 10^4 s⁻¹. Its calculated uptake is within tenfold on the two by all 3 methods. It's over 1 s⁻¹ on both by all 3 methods."}}, "run_times": {"about": "Measured hours of all the calculations that this pair draws on, most of which other records share. A card is a GPU.", "programs": ["dft", "dft", "PET-MAD-S 1.6.0", "simple-dftd3 1.7"], "r²SCAN+rVV10": {"core_hours": 933.55}, "rev-vdW-DF2": {"core_hours": 46.58}, "optB88-vdW": {"core_hours": 48.56}, "HSE06-D3(BJ)": {"core_hours": 7.78, "card_hours": 0.2}, "ωB97M-V": {"core_hours": 23.59, "card_hours": 0.39}, "searches, and other runs": {"core_hours": 261.76, "card_hours": 0.14}}}